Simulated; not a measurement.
{"formula": "ZrPd4As2", "space_group": "P4_2/mnm", "property": "optical response and colour of a metal", "method": {"name": "r²SCAN", "program": "dft", "known_error": "In our tests on 21 metals, its reflectance near 633 nm missed the measured one by 4 percentage points in the median, but by 19 to 28 in copper, TiN and AuAl₂, and in an earlier test by 38 in VN."}, "notes": ["The spectrum is that of independent particles, without local fields or spin–orbit coupling. The free electrons' damping isn't calculated, but taken as 0.1 eV. The transitions between bands are smeared by 0.1 eV, and their lifetimes, which would smooth peaks and dips, are left out.", "A reflectance is a flat surface's at normal incidence, and the colour is that of its mirror reflection in daylight. They and ε are means over polarisations. The film is free-standing and has that mean ε, and the sunlight is AM1.5G. The sphere is far smaller than the wavelength, and a value for a range is a mean over photon energy.", "The lowest plasmon is taken as the first energy at which ε₁ rises through zero with an ε₂ under 2, or under 5 if that zero is sharp. The strongest peak of energy loss can lie far higher. Over 8 eV ε₁ often grazes zero, so the plasmon can be many eV wide, and another zero could have counted. Its energy hasn't been tested against measurement."], "values": {"unscreened_plasma_energy_of_free_electrons_eV": 3.75, "least_unscreened_plasma_energy_over_polarisations_eV": 3.47, "polarisation_of_plasmon_and_onset": "along c", "lowest_plasmon_eV": 16.7, "interband_onset_eV": null, "reflectance_percent": {"450 nm": 47, "550 nm": 50, "633 nm": 55, "650 nm": 56}, "permittivity_at_633_nm": {"ε1": -3.4, "ε2": 17}, "interband_ε2": {"0.5 eV": 56, "0.75 eV": 45, "1 eV": 38, "1.25 eV": 25, "1.5 eV": 22, "2 eV": 16, "3 eV": 12, "5 eV": 7.3}, "plasmonic_quality_−ε1/ε2_at_633_nm": 0.2, "colour_CIELAB": {"L*": 76, "a*": 4, "b*": 4, "C*": 5}, "sunlight_absorbed_by_an_opaque_piece_percent": 42, "daylight_through_a_10_nm_film_percent": 31, "width_of_hyperbolic_range_eV": 0.0, "absorption_of_a_small_sphere_in_water_um2_per_um3": {"400 to 700 nm": 18, "700 to 1350 nm": 5.6}, "mean_interband_ε2_from_800_to_2500_nm": 36}, "structure": {"cell": {"a": 7.55, "c": 4.061}, "sites": [["Zr", "2a", 0, 0, 0], ["Pd", "8i", 0.1736, 0.5742, 0], ["As", "4f", 0.2657, 0.2657, 0]], "relaxed_in": "r²SCAN", "starting_structure": "a guess, made by putting other elements into another crystal's structure, and relaxing or resizing it with learned potentials"}, "ground_state": {"method": "r²SCAN", "program": "dft", "energy_above_hull_meV_per_atom": 112, "magnetic_order": "none"}, "notes_on_the_results": {"notes": ["The free electrons' plasma energy is 3.75 eV (3.5 across c and 4.3 along c). The plasmon is given for light polarised along c, where the crystal conducts best. That polarisation's ε₁ first rises through zero at 2.50 eV, but with an ε₂ of 12 that is too damped to count as a plasmon. The lowest zero that is sharp, or has little loss, is the plasmon at 16.70 eV.", "For light polarised along c, the ε₂ of the transitions between bands is already over 1 at 0.3 eV, the lowest energy that is looked at, so no onset is given. A clear window, in which it stays under 1 just above the plasmon, is looked for only where the plasmon lies under 5 eV.", "The absorption of a small sphere of it in water has no strong, clear peak between 0.5 and 5 eV, but rises to 55 μm² per μm³ by 5 eV. The sphere's plasmon needs ε₁ near −3.5 and a small ε₂.", "From 5.93 eV to 6.97 eV, ε₁ is negative for one polarisation and positive for another, and that is the widest of several such stretches. But to count as hyperbolic it has to be larger in size than ε₂ in both, and no such range is 0.05 eV wide. Within that stretch it comes nearest at 6.24 eV, where ε is 0.84 + 6.3i across c and −0.79 + 6.4i along c."]}, "run_times": {"this_property": ["r²SCAN single point with independent-particle optics (14 atoms, 252 k-points, 63-point k-mesh for the optics, 235 bands, k·p interpolation between the k-points): 2.6 min on 4 vCPUs (Intel Xeon)."]}}